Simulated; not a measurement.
{"formula": "Cu2(OH)3Cl", "space_group": "P2_1/c", "property": "electric field gradients and quadrupole couplings", "method": {"name": "r²SCAN+U (U = 3 eV on Cu)", "program": "dft", "known_error": "In our tests on 74 crystals, none a known magnet or with a U, 83 quadrupole couplings lay typically 10% from the measured ones, but small ones can be far off, and in four salts with nearly degenerate d orbitals Fe's Mössbauer splittings were mostly 1.6 to 3 times too large."}, "notes": ["The gradients are for atoms at rest. Vzz is the tensor's principal value of largest size. A coupling is the size of eQVzz/h, for the isotope's tabulated quadrupole moment Q (Stone, IAEA, INDC(NDS)-0833, 2021). A site's number counts its element's sites in the structure's order.", "The gradients are those of the magnetic state, whose order, uneven filling of the orbitals or slight distortion can give a site a gradient or an asymmetry that the structure's symmetry forbids. Where it makes a site's atoms differ, the largest is given. An NQR line leaves out the hyperfine field of that order, which would split it.", "Our tests had no ²H. Where water or a CH₃, NH₃ or NH₄ group turns, a measured coupling is an average, and can be far smaller.", "The remaining notes are on the crystal's structure and ground state.", "In our tests on ten oxides and oxychlorides of divalent Cu, the gap in r²SCAN with a U missed measured ones by 0.4 eV on average, and was from 1.0 too narrow to 0.4 too wide.", "r²SCAN+U can choose the wrong magnetic order, or give one to a crystal that really has none."], "caution": "The crystal's structure or ground state is in some doubt; see the notes after the results.", "structure": {"cell": {"a": 6.155, "b": 6.852, "c": 10.05, "beta": 117.01}, "sites": [["Cu", "2a", 0, 0, 0], ["Cu", "2b", 0.5, 0, 0], ["Cu", "4e", 0.0098, 0.2338, 0.2521], ["O", "4e", 0.1445, 0.5201, 0.7246], ["O", "4e", 0.2173, 0.6772, 0.4607], ["O", "4e", 0.262, 0.2089, 0.9507], ["H", "4e", 0.2649, 0.7099, 0.0278], ["H", "4e", 0.3023, 0.1854, 0.5224], ["H", "4e", 0.3225, 0.5216, 0.77], ["Cl", "4e", 0.3079, 0.5066, 0.1911]], "relaxed_in": "r²SCAN+U (U = 3 eV on Cu)", "starting_structure": "a measured one from the Crystallography Open Database"}, "values": {"sites": {"Cu1": {"Vzz_1e21_V_per_m2": -19.7, "asymmetry": 0.27, "Vzz_axis": "at 87° to its shortest bond (to O)", "isotope": "63Cu", "quadrupole_coupling_size_MHz": 105, "highest_NQR_line_MHz": 53.1}, "Cu2": {"Vzz_1e21_V_per_m2": -15.3, "asymmetry": 0.16, "Vzz_axis": "at 88° to its shortest bond (to O)", "isotope": "63Cu", "quadrupole_coupling_size_MHz": 81.4, "highest_NQR_line_MHz": 40.9}, "Cu3": {"Vzz_1e21_V_per_m2": -15.4, "asymmetry": 0.12, "Vzz_axis": "at 86° to its shortest bond (to O)", "isotope": "63Cu", "quadrupole_coupling_size_MHz": 82.0, "highest_NQR_line_MHz": 41.1}, "O1": {"Vzz_1e21_V_per_m2": 7.56, "asymmetry": 0.4, "isotope": "17O", "quadrupole_coupling_size_MHz": 4.68, "highest_NQR_line_MHz": 1.36}, "O2": {"Vzz_1e21_V_per_m2": 7.24, "asymmetry": 0.17, "isotope": "17O", "quadrupole_coupling_size_MHz": 4.48, "highest_NQR_line_MHz": 1.34}, "O3": {"Vzz_1e21_V_per_m2": -11.0, "asymmetry": 0.64, "isotope": "17O", "quadrupole_coupling_size_MHz": 6.81, "highest_NQR_line_MHz": 1.91}, "H1": {"Vzz_1e21_V_per_m2": 3.56, "asymmetry": 0.01, "isotope": "2H", "quadrupole_coupling_size_MHz": 0.246, "highest_NQR_line_MHz": 0.185}, "H2": {"Vzz_1e21_V_per_m2": 3.9, "asymmetry": 0.07, "isotope": "2H", "quadrupole_coupling_size_MHz": 0.27, "highest_NQR_line_MHz": 0.207}, "H3": {"Vzz_1e21_V_per_m2": 3.68, "asymmetry": 0.01, "isotope": "2H", "quadrupole_coupling_size_MHz": 0.254, "highest_NQR_line_MHz": 0.192}, "Cl": {"Vzz_1e21_V_per_m2": 2.55, "asymmetry": 0.54, "isotope": "35Cl", "quadrupole_coupling_size_MHz": 5.04, "highest_NQR_line_MHz": 2.64}}}, "ground_state": {"method": "r²SCAN+U", "program": "dft", "energy_above_hull_meV_per_atom": 0, "magnetic_order": "antiferromagnetic", "kind_of_order_is_decided_in_this_method": false}, "notes_on_the_results": {"notes": ["By Löwdin's projections, Cu1's d orbitals hold 9.25 electrons, and dxy + dx²−y² − (dxz + dyz)/2 − dz² is −0.69, with z along the axis of Vzz; Cu2's d orbitals hold 9.25 electrons, and dxy + dx²−y² − (dxz + dyz)/2 − dz² is −0.67, with z along the axis of Vzz; Cu3's d orbitals hold 9.25 electrons, and dxy + dx²−y² − (dxz + dyz)/2 − dz² is −0.67, with z along the axis of Vzz. These counts move charge from anions to cations, so they compare only between sites with like neighbours, and to about 0.03 electron. A positive imbalance makes Vzz more positive, but uneven p orbitals, which aren't counted, often outweigh it.", "The remaining notes are on the crystal's structure and ground state.", "The magnetic order is undecided, since the lowest states are too close to rank with confidence.", "The gap depends on the order: in r²SCAN+U and on the same k-points, another state, with a net moment of 0.5 μB per formula unit, has a gap that is 0.10 eV narrower.", "The electrons with a U may settle in several states, and this is the lowest that a search found in this cell."]}, "run_times": {"this_property": ["r²SCAN+U single point with electric field gradients (36 atoms, 96 k-points, spin-polarised): 97 s on 16 vCPUs (Intel Xeon).", "r²SCAN+U single point (36 atoms, 96 k-points, spin-polarised): 2.2 min on 16 vCPUs (Intel Xeon).", "Together these used 61 vCPU-minutes."]}}